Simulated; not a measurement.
{"formula": "Ca2SiO4", "space_group": "I4/mmm", "property": "spin–orbit splittings at the band edges", "method": {"name": "r²SCAN with spin–orbit coupling", "program": "dft", "known_error": "In our tests on 11 semiconductors with no atom heavier than tellurium, r²SCAN's split-off energies were typically 5% under the measured ones (in Carrier and Wei, arXiv:cond-mat/0403409), while its gaps are usually too narrow, and its spin splittings have had only one test against measurement (Sakano et al., arXiv:1205.3005)."}, "notes": ["The bands, and so the gap, were made self-consistent with spin–orbit coupling, with no atom moved.", "The crystal has an inversion, which with time reversal keeps every level twofold, so no band's spins are split.", "Coordinates of k are in the reciprocal axes of the conventional cell.", "The remaining notes are on the crystal's structure and ground state.", "The gap in r²SCAN is typically 20 to 30% too narrow, by our tests."], "values": {"r²SCAN_gap_without_the_coupling_eV": 4.92, "r²SCAN_gap_with_the_coupling_eV": 4.92, "valence_top_at": "zone-boundary point k = (0.5, 0.5, 0)", "conduction_bottom_at": "zone-boundary point k = (0, 0, 1)", "valence_spin_splitting_meV": 0, "valence_spin_splitting_coefficient_α_eV_Å": 0, "conduction_spin_splitting_meV": 0, "conduction_spin_splitting_coefficient_α_eV_Å": 0}, "structure": {"cell": {"a": 3.567, "c": 11.638}, "sites": [["Ca", "4e", 0, 0, 0.3538], ["Si", "2a", 0, 0, 0], ["O", "4c", 0, 0.5, 0], ["O", "4e", 0, 0, 0.1553]], "relaxed_in": "r²SCAN", "starting_structure": "a calculated one from the Materials Project"}, "ground_state": {"method": "r²SCAN", "program": "dft", "energy_above_hull_meV_per_atom": 153, "magnetic_order": "none"}, "notes_on_the_results": {"notes": ["Without the coupling, neither edge is a threefold level that lies clear of the other bands, so no split-off energy is given.", "The remaining notes are on the crystal's structure and ground state.", "The crystal lies 153 meV per atom above another structure of this formula, a measured one (COD 9014595) in space group Pnma."]}, "run_times": {"this_property": ["r²SCAN+SOC single point with band energies (7 atoms, 147 k-points, with a search for the band edges): 14 s on 16 vCPUs (Intel Xeon)."]}}